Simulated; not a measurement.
{"fragment": "Ni(CH3CH(CH3)NCHCHNC(CH3)CH3)(iPr-dad)", "formula": "NiC16H31N4", "abbreviations": {"iPr-dad": "1,4-diisopropyl-1,4-diazabutadiene, C8H16N2"}, "face": "NiSi(010)", "about": "Part of a network of reactions for the thermal atomic layer deposition of NiSi on itself. The slab was cut from the crystal at rev-vdW-DF2's lattice (a = 5.156, b = 3.364, c = 5.600 Å), and is 6.7 Å thick, with its lowest 40% of atoms held and Ni and Si outermost. In rev-vdW-DF2 its surface energy is 16% above that of the lowest face that was tried, (111), at chemical potentials midway between those of the film's equilibria with its two neighbouring solids. In rev-vdW-DF2's tests of this slab with Cl, CO and an adatom, a finer k-mesh than the energies' moved an energy of adsorption by up to 0.01 eV (0.9%), a wider cell (where the site was the same) by 0.05 eV (3.9%), and more held layers by 0.03 eV (2.3%), where the percentages are of those energies' mean size. Large adsorbates in the wide cell also shift the top atoms sideways, by up to 0.5 Å, which those tests don't cover. ", "method": "Plane-wave PAW DFT. rev-vdW-DF2 made the structures and vibrations, from starts that learned potentials proposed, and r²SCAN+rVV10, optB88-vdW and RPBE are single points on those structures. optB88-vdW is close kin to rev-vdW-DF2, so their agreement shows little, and RPBE has no dispersion, so it binds large fragments too weakly. A star marks what is adsorbed. Each fragment is alone in its cell on a clean face, where a film that grows is crowded and rough. Energies are electronic, with no zero-point energy unless they say so. The slab is Ni60Si60, with its lowest 48 atoms held, in a cell of 1.73 nm² by 25 Å, with a dipole correction. Its k-mesh is 2×2 shifted for structures and 3×3 shifted for energies, which are extrapolated from a Gaussian smearing of 0.2 eV. Each energy had a search for lower electronic states. rev-vdW-DF2's also tested for a magnet, and the other methods have spin only where it found one. Free molecules and solids were relaxed in rev-vdW-DF2 too, in cells and meshes of their own, and each method has one cutoff for them and the slab. Atoms count as bonded within 1.22 times the sum of their covalent radii plus 0.1 Å, and hollows of different stacking aren't told apart. Wavenumbers are with the slab held still, so by the reduced mass the stretch of a bond to one of its atoms is too low, by up to about half where that atom is much the lighter.", "search": "The learned potential PET-MAD relaxed 112 starts, which were made by docking it at random sites. It then tried 96 changes to the lowest. Another learned potential relaxed 144 more starts. DFT relaxed 4 of the proposed structures. Its state came from none of those searches' starts, but from a second search or a saddle's descent.", "known_errors": ["Against 9 binding energies of H, O and small molecules on Ru, Rh and Ir, derived from measurements, the mean absolute error was 0.33 eV (29% of the mean size) in rev-vdW-DF2, 0.49 (43%) in r²SCAN+rVV10, 0.33 (29%) in optB88-vdW and 0.29 (25%) in RPBE. In rev-vdW-DF2, all of them were too strong. RPBE's error is mostly that of NH₃ and two alkanes, which it binds too weakly or not at all. In rev-vdW-DF2, 7 differences between them of over 0.2 eV (0.61 on average) were 25% off, and 100% had the right sign. So rev-vdW-DF2 missed our pass mark (0.2 eV and 25%, with differences under 50% off and 85% right in sign). Trends between faces are barely tested. No measured case had a halogen, a precursor or a large ligand, or was on Mo or a compound.", "In all 26 whole reactions that were checked against tabulated enthalpies (of metal halides, carbonyls and RuO₄), all four methods put the way from the gaseous precursor to the film too far uphill, by a mean 1.6 to 1.9 eV a molecule (47% to 57% of the mean size). Their spread doesn't show this error, and how it's shared among the steps is unknown.", "A random 75 early fragments were searched again, about three times as hard and from another seed. In rev-vdW-DF2 that found a state over 0.1 eV lower (3% of a mean formation energy) in 6 of them, by at most 0.8 eV. The larger ones among them had had about 50 to 65 starts on PET-MAD, where later ones have 112."], "first_starts_that_became_something_else_on_PET-MAD": {"Ni(iPr-dad)* + CH3CH(CH3)NCHCHNC(CH3)CH3*": 2, "Ni(CH3CH(CH3)NCHCHN(CH(CH3)2)N(CH(CH3)2)CHCHNC(CH3)CH3)*": 1, "Ni(cyclo[C(CH3)2CH(CHNCH(CH3)2)N(N(CH(CH3)2)(CHCHNCH(CH3)2))])*": 1, "Ni(CH3CH(CH3)NCCHNC(CH3)CH3)(iPr-dad)* + H*": 1, "others": 2}, "formation_energy_eV": {"reaction": "Ni(solid) + 16 CH4(g) + 4 NH3(g) → Ni(CH3CH(CH3)NCHCHNC(CH3)CH3)(iPr-dad)* + 22.5 H2(g)", "rev-vdW-DF2": 12.01, "r²SCAN+rVV10": 13.53, "optB88-vdW": 11.66, "RPBE": 19.67, "range": "8.01 eV, 56% of their mean size (1.87 eV without RPBE)", "signs": "agree"}, "in_rev-vdW-DF2": {"bonded": "Ni to 1 Ni and 1 Si; C to 1 Ni and 1 Si; N to 1 Si; C to 1 Si; N to 1 Ni and 1 Si (×2)", "bonds_to_the_slab_Å": {"Ni1–Si(s)": [2.28], "Ni1–Ni(s)": [2.57], "C15–Ni(s)": [2.14], "C15–Si(s)": [2.38], "N17–Si(s)": [1.82], "C32–Si(s)": [1.98], "N37–Si(s)": [1.85], "N37–Ni(s)": [2.01], "N42–Si(s)": [1.9], "N42–Ni(s)": [2.02]}, "own_bonds_Å": {"C2–C6": 1.51, "C6–C8": 1.53, "Ni1–N12": 2.06, "C6–N12": 1.49, "N12–C13": 1.32, "C13–C15": 1.42, "Ni1–N17": 2.11, "C15–N17": 1.48, "N17–C18": 1.5, "C18–C20": 1.53, "C18–C24": 1.53, "C28–C32": 1.53, "C32–C33": 1.54, "C32–N37": 1.5, "Ni1–C38": 2.14, "N37–C38": 1.43, "Ni1–C40": 2.12, "C38–C40": 1.41, "C40–N42": 1.42, "N42–C43": 1.5, "C43–C45": 1.53, "C43–C49": 1.53}, "bader_charge_e": -2.71, "bader_charges_e": {"Ni1": 0.36, "C2": 0.02, "C6": 0.33, "C8": 0.03, "N12": -1.1, "C13": 0.54, "C15": 0.09, "N17": -1.32, "C18": 0.32, "C20": 0.02, "C24": -0.0, "C28": 0.01, "C32": -0.26, "C33": 0.01, "N37": -1.32, "C38": 0.22, "C40": 0.21, "N42": -1.29, "C43": 0.31, "C45": 0.01, "C49": 0.01}, "work_function_eV": {"clean": 5.02, "with_it": 3.65}, "d_band_centre_of_the_bonded_atoms_when_clean_eV": -1.77, "largest_move_of_a_slab_atom_Å": 0.38, "poses_and_their_eV_above_it_on_the_structures_mesh": [["Ni to 1 Ni and 1 Si; C to 1 Ni and 1 Si; N to 1 Si; C to 1 Si; N to 1 Ni and 1 Si (×2)", 0.0], ["Ni to 1 Ni and 2 Si; C to 1 Ni (×3); N to 1 Si (×2); C to 1 Si; N to 1 Ni", 0.17], ["Ni to 2 Si; N to 1 Si; C to 1 Si (×3); N to 1 Ni (×2)", 0.55]], "structure_Å": "Ni1 0.00 0.00 1.69; C2 -1.64 -2.80 3.07; H3 -1.22 -2.94 2.05; H4 -2.24 -3.69 3.29; H5 -0.81 -2.76 3.79; C6 -2.50 -1.56 3.15; H7 -3.43 -1.74 2.57; C8 -2.87 -1.28 4.61; H9 -3.35 -2.17 5.04; H10 -3.57 -0.44 4.70; H11 -1.97 -1.05 5.19; N12 -1.84 -0.36 2.55; C13 -2.63 0.69 2.46; H14 -3.68 0.62 2.77; C15 -2.17 1.93 1.95; H16 -2.64 2.82 2.38; N17 -0.70 1.99 1.77; C18 0.03 2.72 2.86; H19 1.09 2.61 2.60; C20 -0.24 2.08 4.23; H21 -0.08 0.99 4.22; H22 -1.28 2.26 4.55; H23 0.43 2.53 4.98; C24 -0.29 4.21 2.94; H25 -0.10 4.72 1.98; H26 0.36 4.68 3.71; H27 -1.33 4.40 3.23; C28 1.57 -4.36 2.50; H29 0.56 -4.27 2.07; H30 1.84 -5.43 2.51; H31 1.54 -4.02 3.55; C32 2.61 -3.58 1.69; C33 3.89 -3.49 2.52; H34 3.70 -2.92 3.45; H35 4.24 -4.49 2.81; H36 4.72 -3.00 1.97; N37 2.15 -2.18 1.38; C38 1.45 -1.42 2.36; H39 0.94 -1.96 3.15; C40 1.94 -0.10 2.54; H41 1.83 0.42 3.49; N42 3.04 0.25 1.72; C43 4.17 0.92 2.43; H44 4.86 1.24 1.62; C45 3.77 2.17 3.21; H46 4.69 2.68 3.54; H47 3.19 1.92 4.12; H48 3.20 2.87 2.59; C49 4.92 -0.07 3.32; H50 4.26 -0.45 4.12; H51 5.77 0.43 3.80; H52 5.30 -0.92 2.75; Si(s) -1.16 -0.77 -0.12; Ni(s) 0.96 -1.56 -0.12; Si(s) -0.88 2.54 0.04; Ni(s) -3.16 2.29 0.08; Si(s) 2.96 -4.52 -0.01; Si(s) 3.19 -1.05 0.34; Ni(s) 2.10 1.03 0.11"}, "doubts": ["Some of these results are doubtful; see the notes after them."], "notes_on_the_results": {"doubts": ["In DFT 1 of its 4 starts didn't stay whole, and the lowest of those became Ni(iPr-dad)* + CH3CH(CH3)NCHCHNC(CH3)CH3*, so this minimum may be a high and short-lived one, whose energy is no guide to how strongly the face binds it."]}, "run_times": ["a search for a fragment's poses with the learned potential PET-MAD (172 atoms): 2,145 s on 16 vCPUs (Intel Xeon).", "relaxations with a learned potential, and not DFT (172 atoms): 59 s on one shared H100.", "rev-vdW-DF2 relaxation of a slab, 5 runs (120 to 172 atoms): 128 to 2,688 s each on 16 vCPUs (AMD EPYC, Intel Xeon).", "rev-vdW-DF2 single point on a slab, with a search for lower electronic states, 3 runs (120 to 172 atoms): 95 to 1,483 s each on 16 vCPUs (Intel Xeon).", "r²SCAN+rVV10 single point on a slab, with a search for lower electronic states, 2 runs (120 to 172 atoms): 368 to 472 s each on 16 vCPUs (AMD EPYC, Intel Xeon).", "optB88-vdW single point on a slab, with a search for lower electronic states, 2 runs (120 to 172 atoms): 105 to 124 s each on 16 vCPUs (AMD EPYC).", "RPBE single point on a slab, with a search for lower electronic states, 2 runs (120 to 172 atoms): 97 to 119 s each on 16 vCPUs (AMD EPYC, Intel Xeon).", "rev-vdW-DF2 force constants of an adsorbate by finite differences in the DFT code, 9 runs (172 atoms): 1,167 to 2,238 s each on 16 vCPUs (AMD EPYC)."]}